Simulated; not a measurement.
{"formula": "BaSnF4", "space_group": "P4/nmm", "property": "doping limits", "method": {"name": "r²SCAN+rVV10 supercells of the charged native defects, at one k-point, corrected for their size, and set against HSE06's band edges", "program": "VASP 6.6.1, with our DFT code for the band edges and the permittivity, and pydefect 0.10.1 for the correction", "known_error": "Where two crystals' limits differed by 0.75 eV or more, the one with the lower value had reached the higher measured carrier density in 26 of 26 p-type pairs, mostly against three oxides, and 36 of 47 n-type ones, and in wide gaps the limits can be too hopeful by 0.7 eV or more."}, "notes": ["The limits are from vacancies of Ba, Sn and F; interstitial Ba, Sn and F; the antisites F on Ba, F on Sn, Ba on F, Sn on F and Sn on Ba. Net charges are in brackets, with any spin. With its electrons paired, each is taken at its usual charges, or, if it has none, at growing charges of both signs, up to one that is too great for it, and beyond 4 only as far as its ions' full charges lead. Unpaired electrons are tried where one of those states has a level for them. A listed state needn't be the defect's stable one anywhere in the gap, and at a high charge may include carriers that the host traps beside it. The supercell has 60 atoms, and its images lie 9.6 Å apart. There, at one mean-value k-point, away from Γ, VASP relaxed 95 defect structures with PBEsol, and then, with r²SCAN+rVV10, each defect's best at each charge that it held. A relaxation stops, often at its first step in the second functional, once it is predicted to gain under 4 meV more in the first or 8 meV in the second, and that gain is counted. One that runs out of steps may have up to 50 meV left. The size correction (after Kumagai and Oba) uses a static permittivity of 8 to 34 by axis.", "A limit is the Fermi level at which the first of these native defects costs nothing, and says nothing of whether a dopant dissolves or is shallow. The growth may be as rich in F as the element is at 0 K, and isn't limited by the hot gas.", "The remaining notes are on the crystal's structure and ground state.", "The gap of a halide in r²SCAN+rVV10 is typically 25 to 35% too narrow, by our tests."], "structure": {"origin_choice": 2, "cell": {"a": 4.307, "c": 10.822}, "sites": [["Ba", "2c", 0.25, 0.25, 0.1367], ["Sn", "2c", 0.25, 0.25, 0.6199], ["F", "2a", 0.75, 0.25, 0], ["F", "2c", 0.25, 0.25, 0.8116], ["F", "4f", 0.75, 0.25, 0.3186]], "relaxed_in": "r²SCAN+rVV10", "starting_structure": "a calculated one from the Materials Project"}, "values": {"host_band_gap_eV": 4.4, "p_type_limit_above_valence_band_eV": null, "n_type_limit_below_conduction_band_eV": null, "growth_for_these_limits": "the best for each doping", "are_only_lower_bounds": true}, "ground_state": {"method": "r²SCAN+rVV10", "program": "our DFT code", "energy_above_hull_meV_per_atom": 0, "magnetic_order": "none"}, "notes_on_the_results": {"notes": ["Aligned by the mean electrostatic potential, HSE06's valence-band top lies 0.43 eV below r²SCAN+rVV10's, and its conduction-band bottom 0.19 eV above r²SCAN+rVV10's, whose gap is 3.78 eV with the supercell's settings. These values leave out spin–orbit coupling, which narrows the ground state's gap by 0.02 eV. HSE06 can make a gap this wide too narrow, and both limits too hopeful. In our tests the limits were up to 0.7 eV too hopeful in main-group oxides and nitrides, and the gaps fell shortest in salts, while those of titanates and a tantalate were about right. The chemical potentials are bounded by the crystal's competing phases, calculated in our DFT code with r²SCAN+rVV10 at 0 K. Any lower form of its own formula is ignored.", "p-type limit: not settled, since a calculation gave no energy for interstitial F (+), which might pin first. The structures that did settle put it at 1.82 eV or more, counted from the valence-band top into the gap. With the Fermi level at that value, the F vacancy (+) costs nothing. This is with chemical potentials, counted from the elements at 0 K, of −5.61 eV for Ba, −0.60 eV for Sn and −3.53 eV for F, in equilibrium with solid BaF₂ from the Materials Project and solid BaSnF₆ from the Materials Project.", "In that growth, with the Fermi level at the valence-band top, the formation energies, in the order in which the donors would pin it, are −1.82 eV for the F vacancy (+), −3.45 eV for Sn on F (3+), −2.99 eV for interstitial Sn (4+), −2.07 eV for Ba on F (3+), −1.34 eV for interstitial Sn (3+, spin 1/2), −0.75 eV for interstitial Sn (2+), −0.35 eV for Sn on F (2+, spin 1/2), 0.49 eV for interstitial Ba (2+), 1.87 eV for Sn on F (+), 2.01 eV for interstitial Sn (+, spin 1/2) and 4.21 eV for interstitial Ba (+, spin 1/2). For F on Ba (+), F on Ba (3+), F on Sn (+), Ba on F (+), Ba on F (2+) and Sn on Ba (2+) there is only a rough estimate from PBEsol, by which each would pin the Fermi level later. Around the F vacancy (+), its nearest Sn (at first 2.07 Å away) moves about 0.3 Å outwards.", "n-type limit: not settled, since the whole cell rearranged around F on Ba (3−), which might pin first. The structures that did settle put it at 1.52 eV or more, counted from the conduction-band bottom into the gap. With the Fermi level at that value, interstitial F (−) costs nothing. This is with chemical potentials, counted from the elements at 0 K, of −5.00 eV for Ba, 0.00 eV for Sn and −3.83 eV for F, in equilibrium with elemental Sn and solid BaF₂ from the Materials Project.", "In that growth, with the Fermi level at the conduction-band bottom, the formation energies, in the order in which the acceptors would pin it, are −1.52 eV for interstitial F (−), −4.42 eV for F on Sn (3−), −2.45 eV for the Sn vacancy (2−), −1.48 eV for the Ba vacancy (2−), −0.22 eV for the F vacancy (2−, spin 1/2), 0.20 eV for the F vacancy (−) and 2.06 eV for Sn on F (−). For the Sn vacancy (−), F on Ba (−), F on Sn (−), F on Sn (2−), Ba on F (−), Ba on F (3−) and Sn on F (3−) there is only a rough estimate from PBEsol, by which each would pin the Fermi level later. Interstitial F (−) has 2 Sn at 2.30 Å, 5 F at 2.45 to 2.80 Å and 1 Ba at 2.66 Å, and one F atom has moved 1.3 Å away from it.", "Interstitial Ba (3+) is left out, since it doesn't hold that charge here, and takes electrons from the valence band or from distant atoms. F on Sn (3+) is left out, since it gave no energy, so a limit may in truth lie deeper in the gap. Whether a defect holds a charge was tested only in PBEsol or r²SCAN, so a state that is left out might be held with the Fermi level between r²SCAN's band edge and HSE06's. One of the runs for each of F on Ba (+) and F on Sn (+) gave no usable energy, so a cheaper form may have been missed."]}, "run_times": {"this_property": ["Our DFT code, r²SCAN single point, 2 runs (12 atoms): 11 s (64 k-points) and 20 s (196 k-points) on 4 vCPUs (AMD EPYC).", "Our DFT code, r²SCAN single point with band energies, 5 runs (12 atoms): from 8 s (64 k-points, bands at 4 k-points) to 13 s (64 k-points, bands at 42 k-points) on 4 vCPUs (AMD EPYC), summing to 50 s.", "Our DFT code, HSE06 single point with band energies (12 atoms, 36 k-points, bands at 3 k-points): 40 s on 16 vCPUs (AMD EPYC).", "Our DFT code, r²SCAN DFPT Γ-point phonons, permittivity and Born charges with their ground state (12 atoms, 64 k-points, further k-points of its own for the field's response): 21 s on 16 vCPUs (AMD EPYC).", "pydefect, finite-size charge corrections, 108 runs: 2 to 3 s each on 4 vCPUs, summing to 5.0 min.", "Our DFT code, r²SCAN DFPT permittivity and Born charges with their ground state (12 atoms, 64 k-points, further k-points of its own for the field's response): 11 s on 16 vCPUs (AMD EPYC).", "Our DFT code, RPA@r²SCAN dielectric matrix at one q-point with its ground state (12 atoms, 4 k-points, 837 empty bands, 150 eV screening cutoff): 16 s on 16 vCPUs (AMD EPYC).", "Our DFT code, DD-RSH-CAM single point (12 atoms, 36 k-points): 28 s on 16 vCPUs (AMD EPYC).", "Our DFT code, DD-RSH-CAM's screened stand-in single point with band energies (12 atoms, 36 k-points, bands at 3 k-points): 60 s on 16 vCPUs (AMD EPYC).", "Its runs, timed or not, include those on the perfect crystal, and any on an element, but not those behind its hull of competing phases."]}}